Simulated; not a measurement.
{"step": "cyclo[CCCH2CH2CCCH2CH]* → cyclo[CCCH2CH2CCCHCH]* + H*", "face": "Ru(0001)", "about": "Part of a network of reactions for the thermal atomic layer deposition of Ru on itself. The slab was cut from the crystal at rev-vdW-DF2's lattice (a = 2.711, c = 4.276 Å), and is 6.4 Å thick, with its lowest 50% of atoms held. In rev-vdW-DF2's tests of this slab with Cl, CO and an adatom, a finer k-mesh than the energies' moved an energy of adsorption by up to 0.01 eV (0.5%), a wider cell (where the site was the same) by 0.01 eV (0.6%), and more held layers by 0.07 eV (3.3%), where the percentages are of those energies' mean size.", "method": "Plane-wave PAW DFT in our DFT code. rev-vdW-DF2 made the structures and vibrations, from starts that learned potentials proposed, and r²SCAN+rVV10, optB88-vdW and RPBE are single points on those structures. optB88-vdW is close kin to rev-vdW-DF2, so their agreement shows little, and RPBE has no dispersion, so it binds large fragments too weakly. A star marks what is adsorbed. Each fragment is alone in its cell on a clean face, where a film that grows is crowded and rough. Energies are electronic, with no zero-point energy unless they say so. The slab is Ru64, with its lowest 32 atoms held, in a cell of 1.02 nm² by 22.5 Å, with a dipole correction. Its k-mesh is 2×2 shifted for structures and 3×3 shifted for energies, which are extrapolated from a Gaussian smearing of 0.2 eV. Each energy had a search for lower electronic states. rev-vdW-DF2's also tested for a magnet, and the other methods have spin only where it found one. Wavenumbers are with the slab held still, so by the reduced mass the stretch of a bond to one of its atoms is too low, by up to about half where that atom is much the lighter. Reactants and products are each at their lowest found, and apart, from runs that aren't among those timed here. Atoms count as bonded within 1.22 times the sum of their covalent radii plus 0.1 Å, and hollows of different stacking aren't told apart.", "search": "The learned potential PET-MAD began 18 scans and 40 guesses with the bonds half made, and refined the lowest, which it also tried at 24 other places. Another learned potential climbed from 32 copies of the lowest tops. DFT tried 4 of the lowest paths, and a lower one may exist. Moves between sites and conformers are taken to be faster than the step. One calculator jumped between all these structures, which is the likely cause of any warning on its trajectory's energy.", "known_errors": ["Against 15 barriers of small molecules on Ru, Rh, Ir and NiAl, derived from measurements (three are those of functionals that match molecular beams, one of them RPBE), the mean absolute error was 0.41 eV (46% of the mean size) in rev-vdW-DF2, 0.50 (55%) in r²SCAN+rVV10, 0.35 (39%) in optB88-vdW and 0.16 (18%) in RPBE. On average rev-vdW-DF2 put the 7 from the gas 0.56 eV (77%) too low, the 5 splittings on the surface 0.29 eV (31%) too low and the 3 recombinations 0.28 eV (22%) too high. In rev-vdW-DF2, 29 differences between them of over 0.2 eV (0.87 on average) were 58% off, and 86% had the right sign. So rev-vdW-DF2 missed our pass mark (0.2 eV and 25%, with differences under 50% off and 85% right in sign). RPBE met it. Trends between faces are barely tested. No measured case had a halogen, a precursor or a large ligand, or was on Mo or a silicide.", "A random 162 steps were searched again on PET-MAD alone, about three times as hard and from another seed. In rev-vdW-DF2 its top was over 0.1 eV lower (about 14% of a typical barrier) in 24, and that much higher in 11. Only 10 of the lower ones were converged saddles that lead to the products, and those were at most 0.5 eV lower.", "As a test of the program alone, VASP made r²SCAN+rVV10 single points on the same structures for 1099 steps of smaller fragments without spin. Its barriers differed from our DFT code's by a mean 0.004 eV (0.6% of their mean size), and by at most 0.03."], "outcome": "The top is a saddle that was converged on DFT's forces, with a negative curvature along its mode. DFT relaxations from its two sides gave the structures before and after it. Those could stop at 0.05 eV/Å, so either may be a shelf and no true minimum.", "top_above_the_reactants_eV": {"rev-vdW-DF2": 0.69, "r²SCAN+rVV10": 0.66, "optB88-vdW": 0.84, "RPBE": 0.79, "range": "0.18 eV, 24% of their mean size (0.18 eV without RPBE)"}, "reaction_energy_eV": {"rev-vdW-DF2": -0.28, "r²SCAN+rVV10": -0.31, "optB88-vdW": -0.24, "RPBE": -0.24, "range": "0.07 eV, 26% of their mean size (0.07 eV without RPBE)", "signs": "agree"}, "rates": {"about": "By transition-state theory, at kT/h over the highest in free energy of the top and the two sides, with no tunnelling, diffusion or count of equivalent paths. Where two fragments meet, a constant is per site, and is to be multiplied by both coverages. The adsorbate's atoms vibrate harmonically on a rigid slab, with imaginary modes and those under 50 cm⁻¹ raised to that, which understates the entropy of what is loosely bound.", "°C": [200, 300, 400], "forward": {"rev-vdW-DF2_zero_point_change_to_the_top_eV": -0.18, "rev-vdW-DF2_prefactor_over_the_top_at_300_°C_per_s": "1.1e+13", "log10_rate_constant_per_s": {"rev-vdW-DF2": [7.5, 8.6, 9.3], "r²SCAN+rVV10": [7.8, 8.8, 9.5], "optB88-vdW": [5.9, 7.2, 8.2], "RPBE": [6.4, 7.6, 8.5], "range": [1.9, 1.6, 1.3], "range_without_RPBE": [1.9, 1.6, 1.3]}}, "backward": {"rev-vdW-DF2_zero_point_change_to_the_top_eV": -0.05, "rev-vdW-DF2_prefactor_over_the_top_at_300_°C_per_s": "9.2e+12", "log10_rate_constant_per_s": {"rev-vdW-DF2": [3.2, 4.9, 6.2], "r²SCAN+rVV10": [3.2, 4.9, 6.2], "optB88-vdW": [1.9, 3.9, 5.3], "RPBE": [2.5, 4.3, 5.7], "range": [1.3, 1.0, 0.9], "range_without_RPBE": [1.3, 1.0, 0.9]}}}, "in_rev-vdW-DF2": {"apart": {"cyclo[CCCH2CH2CCCH2CH]*": "C to 3 Ru (×2); C to 2 Ru (×2); C to 1 Ru", "cyclo[CCCH2CH2CCCHCH]*": "C to 2 Ru (×4); C to 1 Ru (×2)", "H*": "H to 3 Ru"}, "along_the_path": {"before": {"eV_against_the_top_on_the_structures_mesh": -0.69, "parting_C11–H12_Å": 1.1, "bonded": "C to 3 Ru (×2); C to 2 Ru (×2); C to 1 Ru"}, "top": {"eV_against_the_top_on_the_structures_mesh": 0.0, "parting_C11–H12_Å": 1.51, "bonded": "C to 3 Ru (×3); C to 2 Ru; C to 1 Ru (×2); H to 1 Ru"}, "after": {"eV_against_the_top_on_the_structures_mesh": -0.91, "parting_C11–H12_Å": 2.87, "bonded": "C to 2 Ru (×4); C to 1 Ru (×2); H to 3 Ru"}}, "at_the_top": {"bonds_to_the_slab_Å": {"C1–Ru(s)": [2.05, 2.15, 2.24], "C2–Ru(s)": [2.12, 2.17, 2.37], "C9–Ru(s)": [2.07, 2.19], "C10–Ru(s)": [2.05, 2.16, 2.45], "C11–Ru(s)": [2.35], "H12–Ru(s)": [1.74], "C14–Ru(s)": [2.18]}, "own_bonds_Å": {"C1–C2": 1.45, "C2–C3": 1.54, "C3–C6": 1.56, "C6–C9": 1.52, "C9–C10": 1.39, "C10–C11": 1.46, "C1–C14": 1.47, "C11–C14": 1.49}, "bader_charge_e": -1.18, "bader_charges_e": {"C1": -0.37, "C2": -0.32, "C3": 0.06, "C6": 0.05, "C9": -0.26, "C10": -0.33, "C11": -0.03, "C14": -0.1}, "work_function_eV": {"clean": 5.3, "with_it": 4.15}, "d_band_centre_of_the_bonded_atoms_when_clean_eV": -1.46, "largest_move_of_a_slab_atom_Å": 0.19, "wavenumbers_cm-1": "907i 121 141 182 196 238 300 341 368 387 451 467 494 560 560 636 678 711 751 768 797 837 894 952 991 996 1005 1045 1132 1149 1184 1194 1243 1268 1277 1407 1425 1455 1605 2842 2920 2933 2992 2992 3048", "structure_Å": "C1 0.00 0.00 1.45; C2 1.09 0.94 1.62; C3 1.14 1.71 2.95; H4 2.17 1.84 3.30; H5 0.60 1.13 3.72; C6 0.47 3.11 2.76; H7 0.05 3.47 3.72; H8 1.25 3.84 2.48; C9 -0.61 3.06 1.70; C10 -1.62 2.11 1.62; C11 -2.14 0.93 2.29; H12 -3.45 0.67 1.59; H13 -2.69 1.06 3.23; C14 -1.28 -0.27 2.12; H15 -1.37 -1.10 2.82; Ru(s) -1.53 -0.80 0.02; Ru(s) 1.28 -0.86 0.10; Ru(s) -0.17 1.65 0.08; Ru(s) 2.50 1.55 0.09; Ru(s) -1.47 4.01 0.07; Ru(s) -2.96 1.55 0.17"}}, "run_times": ["a search for a fragment's poses with the learned potential PET-MAD (79 atoms): 350 s on 16 vCPUs (AMD EPYC).", "a search for a step's saddles with the learned potential PET-MAD (79 atoms): 1,154 s on 16 vCPUs (AMD EPYC).", "rev-vdW-DF2 search for a saddle and its ends in our DFT code, with the learned potential PET-MAD choosing the steps, 2 runs (79 atoms): 363 to 1,666 s each on 16 vCPUs (AMD EPYC).", "rev-vdW-DF2 relaxation of a slab in our DFT code (64 atoms): 29 s on 16 vCPUs (AMD EPYC).", "rev-vdW-DF2 single point on a slab in our DFT code, with a search for lower electronic states, 3 runs (64 to 79 atoms): 16 to 495 s each on 16 vCPUs (AMD EPYC).", "r²SCAN+rVV10 single point on a slab in our DFT code, with a search for lower electronic states, 2 runs (64 to 79 atoms): 130 to 541 s each on 16 vCPUs (AMD EPYC, Intel Xeon).", "optB88-vdW single point on a slab in our DFT code, with a search for lower electronic states, 2 runs (64 to 79 atoms): 32 to 121 s each on 16 vCPUs (AMD EPYC).", "RPBE single point on a slab in our DFT code, with a search for lower electronic states, 2 runs (64 to 79 atoms): 24 to 44 s each on 16 vCPUs (AMD EPYC).", "searches for saddles and their ends with a learned potential, and not DFT (79 atoms): 23 s on one shared H100.", "rev-vdW-DF2 force constants of an adsorbate by finite differences in our DFT code, 3 runs (79 atoms): 451 to 990 s each on 16 vCPUs (AMD EPYC, Intel Xeon)."]}